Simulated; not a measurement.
{"formula": "Zr2Pt9Sn", "space_group": "P4/mmm", "property": "Mössbauer parameters", "of": {"nucleus": "119Sn"}, "method": {"name": "r²SCAN", "program": "dft", "known_error": "In our tests its isomer shifts missed 27 measured ones by 0.12 mm/s on average, and its splittings were typically a quarter off, and too large for tin(II)."}, "notes": ["The parameters are for atoms at rest. Velocities are for the γ ray of 23.87 keV. The splitting has the sign of eQVzz, for the excited level's tabulated quadrupole moment Q of −132 mb (Stone, IAEA, INDC(NDS)-0833, 2021).", "The isomer shift is against CaSnO₃ or SnO₂, from the density at the nucleus by a straight line that is fitted to the measured shifts of 27 sites. How well it ranks similar crystals hasn't been tested.", "Spin–orbit coupling is left out, which can move the gradients at and beside Pt and Sn. In our tests it moved some heavy elements' by next to nothing, and Bi's in Bi₂Se₃ by over half."], "values": {"sites": {"Sn": {"isomer_shift_mm_per_s": 1.44, "quadrupole_splitting_mm_per_s": -0.14, "Vzz_1e21_V_per_m2": 1.72, "asymmetry": 0, "Vzz_axis": "along c"}}}, "structure": {"cell": {"a": 4.022, "c": 12.085}, "sites": [["Zr", "2g", 0, 0, 0.3335], ["Pt", "1c", 0.5, 0.5, 0], ["Pt", "2e", 0, 0.5, 0.5], ["Pt", "2h", 0.5, 0.5, 0.334], ["Pt", "4i", 0, 0.5, 0.1702], ["Sn", "1a", 0, 0, 0]], "relaxed_in": "r²SCAN", "starting_structure": "a calculated one from the Alexandria database"}, "ground_state": {"method": "r²SCAN", "program": "dft", "energy_above_hull_meV_per_atom": 0, "magnetic_order": "none"}, "notes_on_the_results": {"notes": ["By Löwdin's projections, Sn's valence shell holds 1.45 s and 2.64 p electrons, of which the p orbital along the axis of Vzz holds 0.88 electrons, and the two across it 0.88 each on average. These counts move charge from anions to cations, so they compare only between sites with like neighbours, and to about 0.03 electron. In our tests an imbalance of under 0.2 electron followed the gradient poorly. In a few test crystals an s electron was worth about +3.6 mm/s of shift, and a p electron −0.4."]}, "run_times": {"this_property": ["r²SCAN single point with electric field gradients (12 atoms, 968 k-points): 13 s on 16 vCPUs (AMD EPYC).", "r²SCAN single point with electric field gradients (12 atoms, 432 k-points): 26 s on 4 vCPUs (AMD EPYC).", "r²SCAN single point (12 atoms, 432 k-points): 36 s on 4 vCPUs (AMD EPYC).", "Together these used 7.6 vCPU-minutes."]}}